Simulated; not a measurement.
{"material": "TiN(001) on TiSi-ended Ti₅Si₃(10−11) (Mn₅Si₃ structure)", "family": "metal films on silicides and a germanide", "design": {"metal": "TiN(001)", "substrate": "Ti5Si3(10-11):TiSi"}, "interface": "TiN(001) on TiSi-ended Ti₅Si₃(10−11) (Mn₅Si₃ structure)", "metal_structure": "rock salt", "model": "A clean film on a clean face, at 0 K. It is strained to a common cell with at least six of its atoms to a layer, and never to a smaller one or a multiple of that, even where the two lattices match, so it usually meets the face at many different sites. The work of adhesion is the work to part them, or twice the metal's surface energy if that is less. The contact angle follows from it by the Young–Dupré equation.", "method": "r²SCAN+rVV10 with PAW at 450 eV, in the DFT code. The learned potential PET-MAD searched for the face's reconstruction and the film's placing, and DFT relaxed the lowest that it found, with the ceramic's lower half held and the film's outer layers rigid. There is no dipole correction. Each material's crystal and surface energy, and an insulator's band edges, were calculated once beforehand, and aren't among this design's timed runs.", "check_against_measurements": {"summary": "No measurement of wetting was found for these crystals, so the values are unchecked. On insulating oxides and halides, the same method's changes were 0.73 J/m² off, against 0.84 for predicting none.", "properties": {}}, "warnings": ["This face's ending names its highest atoms, or an ionic crystal's highest cation, which needn't make up its whole outer plane.", "The film is perfectly ordered, and none of its elements is let gather at a face. Its contact angle is only formal."], "caution": "Some of these results are doubtful; see the notes after them.", "work_of_adhesion_J_per_m2": 1.85, "work_to_part_J_per_m2": 1.85, "work_to_part_before_sides_relax_J_per_m2": 2.86, "work_to_part_by_PET_MAD_J_per_m2": 1.18, "given_back_as_sides_relax_J_per_m2": {"film": 0.67, "ceramic": 0.34}, "contact_angle_degrees": 88, "metal_surface_energy_J_per_m2": 1.78, "ceramic_surface_energy_mean_of_both_faces_J_per_m2": 2.6, "first_layer_above_highest_ceramic_atom_angstrom": 1.93, "first_layer_to_nearest_ceramic_atom": {"N–Ti": {"least_angstrom": 2.01, "mean_angstrom": 2.92, "film_atoms": 14, "film_atoms_near_the_least": 5, "near_means_within_angstrom": 0.35}, "N–Si": {"least_angstrom": 2.01, "mean_angstrom": 3.15, "film_atoms": 14, "film_atoms_near_the_least": 1, "near_means_within_angstrom": 0.35}, "Ti–Ti": {"least_angstrom": 2.52, "mean_angstrom": 2.94, "film_atoms": 14, "film_atoms_near_the_least": 4, "near_means_within_angstrom": 0.35}, "Ti–Si": {"least_angstrom": 2.53, "mean_angstrom": 3.02, "film_atoms": 14, "film_atoms_near_the_least": 6, "near_means_within_angstrom": 0.35}}, "in_the_top_angstrom_of_a_cell_of_the_bare_face": "3 Ti and 3 Si", "area_angstrom2": 122.1, "film_principal_strains": [0.0436, -0.064], "angle_as_laid_between_film_shortest_in_plane_bond_and_face_shortest_repeat_degrees": 36.4, "k_mesh": [3, 2, 1], "crystals": ["Ti₅Si₃ is indexed in P63/mcm, with a = 7.432 Å, c = 5.100 Å, as DFT relaxed it. It started from the Crystallography Open Database's entry 1541130, which PET-MAD relaxed first."], "structure_relaxed_by_PET_MAD": {"cell_angstrom": [[-5.95, 6.771, 0.0], [-12.077, -6.771, 0.0], [0.0, 0.0, 30.496]], "elements": ["Ti", "Ti", "Ti", "Ti", "Si", "Si", "Ti", "Ti", "Ti", "Ti", "Si", "Si", "Ti", "Ti", "Si", "Si", "Ti", "Ti", "Ti", "Ti", "Si", "Si", "Ti", "Ti", "Ti", "Ti", "Si", "Si", "Ti", "Ti", "Si", "Si", "Ti", "Ti", "Ti", "Ti", "Si", "Si", "Ti", "Ti", "Ti", "Ti", "Si", "Si", "Ti", "Ti", "Si", "Si", "Ti", "Ti", "Ti", "Ti", "Si", "Si", "Ti", "Ti", "Ti", "Ti", "Si", "Si", "Ti", "Ti", "Si", "Si", "Ti", "Ti", "Ti", "Ti", "Si", "Si", "Ti", "Ti", "Ti", "Ti", "Si", "Si", "Ti", "Ti", "Si", "Si", "Ti", "Ti", "Ti", "Ti", "Si", "Si", "Ti", "Ti", "Ti", "Ti", "Si", "Si", "Ti", "Ti", "Si", "Si", "Ti", "Ti", "Ti", "Ti", "Ti", "Ti", "Ti", "Ti", "Ti", "Ti", "Ti", "Ti", "Ti", "Ti", "N", "N", "N", "N", "N", "N", "N", "N", "N", "N", "N", "N", "N", "N", "Ti", "Ti", "Ti", "Ti", "Ti", "Ti", "Ti", "Ti", "Ti", "Ti", "Ti", "Ti", "Ti", "Ti", "N", "N", "N", "N", "N", "N", "N", "N", "N", "N", "N", "N", "N", "N", "Ti", "Ti", "Ti", "Ti", "Ti", "Ti", "Ti", "Ti", "Ti", "Ti", "Ti", "Ti", "Ti", "Ti", "N", "N", "N", "N", "N", "N", "N", "N", "N", "N", "N", "N", "N", "N", "Ti", "Ti", "Ti", "Ti", "Ti", "Ti", "Ti", "Ti", "Ti", "Ti", "Ti", "Ti", "Ti", "Ti", "N", "N", "N", "N", "N", "N", "N", "N", "N", "N", "N", "N", "N", "N"], "positions_angstrom": [[-3.651, 2.605, 5.5], [-12.665, 2.605, 5.5], [-10.896, -4.0, 5.7], [-7.832, 2.77, 5.7], [-3.85, 0.12, 5.846], [-12.864, 0.12, 5.846], [-1.268, 0.476, 5.846], [-10.282, 0.476, 5.846], [-5.739, 4.661, 6.399], [-8.802, -2.11, 6.399], [-7.718, 0.254, 6.165], [-16.731, 0.254, 6.165], [-14.76, -1.541, 6.44], [-5.746, -1.541, 6.44], [-13.372, -3.731, 6.533], [-10.308, 3.04, 6.533], [-5.732, 1.572, 7.215], [-14.746, 1.572, 7.215], [-11.75, -1.807, 7.283], [-8.686, 4.964, 7.283], [-4.104, 3.46, 7.873], [-7.168, -3.311, 7.873], [-2.686, 1.252, 7.895], [-11.7, 1.252, 7.895], [-11.771, -4.865, 8.243], [-8.707, 1.906, 8.243], [-9.792, -0.498, 8.226], [-6.728, 6.273, 8.226], [-16.212, -0.82, 8.548], [-7.198, -0.82, 8.548], [-13.636, -0.396, 8.6], [-4.622, -0.396, 8.6], [-6.443, 3.924, 9.23], [-9.506, -2.847, 9.23], [-13.966, -2.857, 9.218], [-10.902, 3.914, 9.218], [-6.73, 1.439, 9.786], [-9.794, -5.332, 9.786], [-4.148, 1.856, 9.914], [-13.162, 1.856, 9.914], [-11.693, -0.834, 10.229], [-2.68, -0.834, 10.229], [-1.565, 1.589, 10.231], [-10.578, 1.589, 10.231], [-17.672, -0.161, 10.554], [-8.658, -0.161, 10.554], [-4.212, 4.385, 10.652], [-7.276, -2.386, 10.652], [-11.703, -3.894, 11.299], [-8.646, 2.946, 11.215], [-14.646, -0.522, 11.211], [-5.625, -0.524, 11.235], [-10.065, -2.028, 11.845], [-6.99, 4.815, 11.823], [-5.618, 2.563, 11.88], [-8.677, -4.242, 11.911], [-14.62, -3.512, 12.272], [-11.594, 3.201, 12.217], [-3.668, 0.827, 12.226], [-12.709, 0.757, 12.241], [-1.072, 0.565, 12.582], [-10.116, 0.486, 12.594], [-7.573, 0.968, 12.594], [-10.55, -5.858, 12.698], [-12.374, -1.582, 13.274], [-3.352, -1.462, 13.323], [-4.757, 5.24, 13.236], [-7.869, -1.545, 13.216], [-12.739, -4.021, 14.022], [-9.648, 2.823, 13.861], [-7.099, 3.268, 13.879], [-10.139, -3.653, 14.012], [-5.646, 0.538, 14.082], [-14.546, 0.39, 14.314], [-4.477, 2.936, 14.199], [-7.538, -3.92, 14.237], [-2.636, 1.098, 14.591], [-11.533, 1.114, 14.534], [-10.194, -1.168, 14.778], [-7.019, 5.762, 14.587], [-14.636, -2.606, 15.429], [-5.614, -2.419, 14.978], [-8.561, 0.751, 15.119], [-11.439, -5.981, 15.319], [-12.727, -0.834, 15.763], [-4.247, -0.434, 15.849], [-11.648, -3.106, 16.346], [-8.603, 4.28, 15.972], [-5.649, 4.424, 16.17], [-8.215, -2.257, 16.232], [-6.584, 2.049, 15.998], [-9.448, -4.56, 16.518], [-4.092, 2.231, 16.638], [-12.807, 1.649, 16.534], [-13.5, -4.962, 16.61], [-10.308, 2.501, 16.304], [-15.793, 4.164, 18.636], [-13.307, 2.759, 18.743], [-10.585, 1.221, 18.677], [-13.921, 6.573, 18.68], [-17.413, 1.687, 18.509], [-14.931, 0.242, 18.569], [-18.308, 5.656, 18.482], [-21.871, 0.519, 18.668], [-19.12, -0.738, 18.619], [-16.498, -2.187, 18.654], [-19.96, 3.213, 18.631], [-11.454, 4.984, 17.884], [-21.056, -3.222, 18.733], [-24.343, 2.171, 18.586], [-13.661, 4.64, 18.254], [-11.068, 3.251, 18.748], [-8.44, 1.67, 18.688], [-23.924, 0.099, 18.651], [-15.362, 2.194, 18.695], [-12.754, 0.842, 18.545], [-16.152, 6.106, 18.63], [-19.58, 1.205, 18.497], [-17.023, -0.274, 18.464], [-14.464, -1.665, 18.584], [-17.843, 3.689, 18.503], [-21.288, -1.302, 18.45], [-18.726, -2.657, 18.424], [-22.127, 2.564, 18.618], [-16.15, 6.06, 20.756], [-13.598, 4.605, 20.832], [-11.033, 3.186, 20.767], [-8.432, 1.689, 20.788], [-17.874, 3.645, 20.669], [-15.334, 2.186, 20.773], [-12.767, 0.737, 20.697], [-22.17, 2.629, 20.694], [-19.615, 1.203, 20.703], [-17.055, -0.242, 20.706], [-14.476, -1.685, 20.746], [-23.911, 0.196, 20.735], [-21.321, -1.219, 20.768], [-18.76, -2.665, 20.7], [-15.75, 4.125, 20.739], [-13.176, 2.674, 20.769], [-10.616, 1.23, 20.744], [-13.981, 6.52, 20.715], [-17.471, 1.697, 20.69], [-14.906, 0.249, 20.704], [-18.289, 5.579, 20.693], [-21.767, 0.698, 20.738], [-19.183, -0.734, 20.684], [-16.624, -2.191, 20.722], [-20.01, 3.142, 20.726], [-11.43, 5.077, 20.836], [-20.939, -3.149, 20.756], [-24.31, 2.16, 20.714], [-15.725, 4.112, 22.884], [-13.163, 2.661, 22.884], [-10.6, 1.21, 22.884], [-13.987, 6.53, 22.884], [-17.464, 1.694, 22.884], [-14.901, 0.243, 22.884], [-18.288, 5.563, 22.884], [-21.764, 0.726, 22.884], [-19.202, -0.725, 22.884], [-16.639, -2.176, 22.884], [-20.026, 3.144, 22.884], [-11.425, 5.079, 22.884], [-20.94, -3.143, 22.884], [-24.327, 2.177, 22.884], [-13.575, 4.595, 22.884], [-11.012, 3.144, 22.884], [-8.45, 1.694, 22.884], [-23.914, 0.243, 22.884], [-15.313, 2.177, 22.884], [-12.751, 0.726, 22.884], [-16.138, 6.046, 22.884], [-19.614, 1.21, 22.884], [-17.051, -0.241, 22.884], [-14.489, -1.692, 22.884], [-17.876, 3.628, 22.884], [-21.352, -1.208, 22.884], [-18.789, -2.659, 22.884], [-22.176, 2.661, 22.884], [-16.138, 6.046, 24.996], [-13.575, 4.595, 24.996], [-11.012, 3.144, 24.996], [-8.45, 1.694, 24.996], [-17.876, 3.628, 24.996], [-15.313, 2.177, 24.996], [-12.75, 0.726, 24.996], [-22.176, 2.661, 24.996], [-19.614, 1.21, 24.996], [-17.051, -0.241, 24.996], [-14.489, -1.692, 24.996], [-23.914, 0.243, 24.996], [-21.352, -1.208, 24.996], [-18.789, -2.659, 24.996], [-15.725, 4.112, 24.996], [-13.163, 2.661, 24.996], [-10.6, 1.21, 24.996], [-13.987, 6.53, 24.996], [-17.464, 1.694, 24.996], [-14.901, 0.243, 24.996], [-18.288, 5.563, 24.996], [-21.764, 0.726, 24.996], [-19.202, -0.725, 24.996], [-16.639, -2.176, 24.996], [-20.026, 3.144, 24.996], [-11.425, 5.079, 24.996], [-20.94, -3.143, 24.996], [-24.327, 2.177, 24.996]]}, "structure_relaxed_by_DFT": {"cell_angstrom": [[-5.95, 6.771, 0.0], [-12.077, -6.771, 0.0], [0.0, 0.0, 30.496]], "elements": ["Ti", "Ti", "Ti", "Ti", "Si", "Si", "Ti", "Ti", "Ti", "Ti", "Si", "Si", "Ti", "Ti", "Si", "Si", "Ti", "Ti", "Ti", "Ti", "Si", "Si", "Ti", "Ti", "Ti", "Ti", "Si", "Si", "Ti", "Ti", "Si", "Si", "Ti", "Ti", "Ti", "Ti", "Si", "Si", "Ti", "Ti", "Ti", "Ti", "Si", "Si", "Ti", "Ti", "Si", "Si", "Ti", "Ti", "Ti", "Ti", "Si", "Si", "Ti", "Ti", "Ti", "Ti", "Si", "Si", "Ti", "Ti", "Si", "Si", "Ti", "Ti", "Ti", "Ti", "Si", "Si", "Ti", "Ti", "Ti", "Ti", "Si", "Si", "Ti", "Ti", "Si", "Si", "Ti", "Ti", "Ti", "Ti", "Si", "Si", "Ti", "Ti", "Ti", "Ti", "Si", "Si", "Ti", "Ti", "Si", "Si", "Ti", "Ti", "Ti", "Ti", "Ti", "Ti", "Ti", "Ti", "Ti", "Ti", "Ti", "Ti", "Ti", "Ti", "N", "N", "N", "N", "N", "N", "N", "N", "N", "N", "N", "N", "N", "N", "Ti", "Ti", "Ti", "Ti", "Ti", "Ti", "Ti", "Ti", "Ti", "Ti", "Ti", "Ti", "Ti", "Ti", "N", "N", "N", "N", "N", "N", "N", "N", "N", "N", "N", "N", "N", "N", "Ti", "Ti", "Ti", "Ti", "Ti", "Ti", "Ti", "Ti", "Ti", "Ti", "Ti", "Ti", "Ti", "Ti", "N", "N", "N", "N", "N", "N", "N", "N", "N", "N", "N", "N", "N", "N", "Ti", "Ti", "Ti", "Ti", "Ti", "Ti", "Ti", "Ti", "Ti", "Ti", "Ti", "Ti", "Ti", "Ti", "N", "N", "N", "N", "N", "N", "N", "N", "N", "N", "N", "N", "N", "N"], "positions_angstrom": [[-3.651, 2.605, 5.5], [-12.665, 2.605, 5.5], [-10.896, -4.0, 5.7], [-7.832, 2.77, 5.7], [-3.85, 0.12, 5.846], [-12.864, 0.12, 5.846], [-1.268, 0.476, 5.846], [-10.282, 0.476, 5.846], [-5.739, 4.661, 6.399], [-8.802, -2.11, 6.399], [-7.718, 0.254, 6.165], [-16.731, 0.254, 6.165], [-14.76, -1.541, 6.44], [-5.746, -1.541, 6.44], [-13.372, -3.731, 6.533], [-10.308, 3.04, 6.533], [-5.732, 1.572, 7.215], [-14.746, 1.572, 7.215], [-11.75, -1.807, 7.283], [-8.686, 4.964, 7.283], [-4.104, 3.46, 7.873], [-7.168, -3.311, 7.873], [-2.686, 1.252, 7.895], [-11.7, 1.252, 7.895], [-11.771, -4.865, 8.243], [-8.707, 1.906, 8.243], [-9.792, -0.498, 8.226], [-6.728, 6.273, 8.226], [-16.212, -0.82, 8.548], [-7.198, -0.82, 8.548], [-13.636, -0.396, 8.6], [-4.622, -0.396, 8.6], [-6.443, 3.924, 9.23], [-9.506, -2.847, 9.23], [-13.966, -2.857, 9.218], [-10.902, 3.914, 9.218], [-6.73, 1.439, 9.786], [-9.794, -5.332, 9.786], [-4.148, 1.856, 9.914], [-13.162, 1.856, 9.914], [-11.693, -0.834, 10.229], [-2.68, -0.834, 10.229], [-1.565, 1.589, 10.231], [-10.578, 1.589, 10.231], [-17.672, -0.161, 10.554], [-8.658, -0.161, 10.554], [-4.212, 4.385, 10.652], [-7.276, -2.386, 10.652], [-11.689, -3.904, 11.267], [-8.63, 2.925, 11.21], [-14.637, -0.528, 11.186], [-5.623, -0.524, 11.214], [-10.056, -2.04, 11.81], [-7.002, 4.805, 11.854], [-5.617, 2.555, 11.879], [-8.653, -4.254, 11.902], [-14.626, -3.534, 12.257], [-11.594, 3.19, 12.204], [-3.662, 0.812, 12.22], [-12.688, 0.739, 12.222], [-1.056, 0.561, 12.589], [-10.098, 0.458, 12.584], [-7.55, 0.935, 12.576], [-10.528, -5.882, 12.663], [-12.33, -1.6, 13.233], [-3.364, -1.478, 13.327], [-4.759, 5.223, 13.218], [-7.864, -1.565, 13.189], [-12.758, -4.014, 14.032], [-9.659, 2.809, 13.856], [-7.102, 3.202, 13.907], [-10.157, -3.643, 13.934], [-5.62, 0.519, 14.047], [-14.524, 0.364, 14.258], [-4.483, 2.931, 14.194], [-7.561, -3.933, 14.265], [-2.624, 1.037, 14.602], [-11.541, 1.097, 14.496], [-10.223, -1.183, 14.847], [-6.997, 5.712, 14.583], [-14.62, -2.621, 15.377], [-5.618, -2.437, 14.994], [-8.532, 0.729, 15.055], [-11.419, -6.001, 15.259], [-12.721, -0.849, 15.731], [-4.33, -0.382, 15.916], [-11.597, -3.101, 16.32], [-8.691, 4.326, 15.936], [-5.788, 4.307, 16.287], [-8.195, -2.257, 16.214], [-6.575, 1.906, 16.056], [-9.379, -4.599, 16.227], [-4.048, 2.225, 16.614], [-12.792, 1.615, 16.555], [-13.434, -4.933, 16.557], [-10.308, 2.466, 16.289], [-15.778, 4.191, 18.604], [-13.294, 2.79, 18.725], [-10.606, 1.241, 18.614], [-13.902, 6.61, 18.586], [-17.314, 1.729, 18.507], [-14.9, 0.312, 18.533], [-18.309, 5.678, 18.429], [-21.918, 0.525, 18.624], [-19.083, -0.689, 18.537], [-16.429, -2.134, 18.575], [-19.89, 3.248, 18.59], [-11.501, 5.0, 17.867], [-21.105, -3.197, 18.654], [-24.334, 2.193, 18.56], [-13.653, 4.66, 18.268], [-11.058, 3.294, 18.749], [-8.435, 1.718, 18.686], [-23.932, 0.111, 18.648], [-15.317, 2.246, 18.789], [-12.729, 0.876, 18.53], [-16.154, 6.131, 18.635], [-19.534, 1.247, 18.472], [-16.971, -0.217, 18.467], [-14.43, -1.617, 18.581], [-17.806, 3.719, 18.471], [-21.221, -1.268, 18.441], [-18.606, -2.61, 18.383], [-22.094, 2.583, 18.588], [-16.148, 6.089, 20.729], [-13.57, 4.65, 20.788], [-11.021, 3.204, 20.736], [-8.433, 1.721, 20.732], [-17.851, 3.674, 20.622], [-15.352, 2.205, 20.776], [-12.73, 0.771, 20.641], [-22.132, 2.656, 20.61], [-19.579, 1.239, 20.625], [-17.024, -0.208, 20.684], [-14.46, -1.662, 20.731], [-23.88, 0.242, 20.704], [-21.324, -1.201, 20.717], [-18.686, -2.625, 20.567], [-15.716, 4.163, 20.703], [-13.173, 2.705, 20.746], [-10.599, 1.257, 20.704], [-13.966, 6.558, 20.661], [-17.452, 1.731, 20.662], [-14.873, 0.278, 20.678], [-18.278, 5.608, 20.67], [-21.738, 0.73, 20.704], [-19.167, -0.708, 20.623], [-16.592, -2.159, 20.675], [-19.987, 3.172, 20.685], [-11.42, 5.109, 20.807], [-20.913, -3.117, 20.704], [-24.301, 2.194, 20.685], [-15.708, 4.14, 22.845], [-13.146, 2.689, 22.845], [-10.583, 1.238, 22.845], [-13.97, 6.558, 22.845], [-17.446, 1.722, 22.845], [-14.884, 0.271, 22.845], [-18.271, 5.591, 22.845], [-21.747, 0.755, 22.845], [-19.184, -0.696, 22.845], [-16.622, -2.147, 22.845], [-20.009, 3.173, 22.845], [-11.408, 5.107, 22.845], [-20.922, -3.114, 22.845], [-24.31, 2.206, 22.845], [-13.558, 4.624, 22.846], [-10.995, 3.173, 22.846], [-8.433, 1.722, 22.846], [-23.897, 0.271, 22.846], [-15.296, 2.206, 22.846], [-12.734, 0.755, 22.846], [-16.121, 6.075, 22.846], [-19.597, 1.238, 22.846], [-17.034, -0.212, 22.846], [-14.472, -1.663, 22.846], [-17.859, 3.656, 22.846], [-21.335, -1.18, 22.846], [-18.772, -2.631, 22.846], [-22.159, 2.689, 22.846], [-16.121, 6.075, 24.958], [-13.558, 4.624, 24.958], [-10.995, 3.173, 24.958], [-8.433, 1.722, 24.958], [-17.859, 3.656, 24.958], [-15.296, 2.206, 24.958], [-12.733, 0.755, 24.958], [-22.159, 2.689, 24.958], [-19.597, 1.238, 24.958], [-17.034, -0.212, 24.958], [-14.472, -1.663, 24.958], [-23.897, 0.271, 24.958], [-21.335, -1.18, 24.958], [-18.772, -2.631, 24.958], [-15.708, 4.14, 24.958], [-13.146, 2.689, 24.958], [-10.583, 1.238, 24.958], [-13.97, 6.558, 24.958], [-17.446, 1.722, 24.958], [-14.884, 0.271, 24.958], [-18.271, 5.591, 24.958], [-21.747, 0.755, 24.958], [-19.184, -0.696, 24.958], [-16.622, -2.147, 24.958], [-20.009, 3.173, 24.958], [-11.408, 5.107, 24.958], [-20.922, -3.114, 24.958], [-24.31, 2.206, 24.958]]}, "notes_on_the_results": {"warnings": ["The first layer has been pulled out of shape. For 1 of its 14 Ti, the nearest atom of the film's other layers is 2.94 Å away, against 2.11 Å as it was laid. Parting the film just behind that layer wasn't calculated."]}, "run_times": ["search of a film's placings with PET-MAD (208 atoms): 380 s on 16 vCPUs (AMD EPYC).", "r²SCAN+rVV10 relaxation of a slab, 5 runs (96 to 208 atoms): 62 to 1,071 s each on 16 vCPUs (AMD EPYC, Intel Xeon)."]}